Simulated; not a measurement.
{"formula": "AgAsO3", "space_group": "R-3", "property": "effective masses", "method": {"name": "r²SCAN without spin–orbit coupling or phonons, as the bare bands' conductivity masses, averaged over each edge's carriers at 300 K", "program": "The DFT code and BoltzTraP2 26.3.1"}, "notes": ["A carrier's mass is the harmonic mean over directions.", "The distance to the next band is the least at one k-point, among the states within 0.1 eV of the edge.", "Coordinates of k are in the reciprocal axes of the conventional cell.", "The remaining notes are on the crystal's structure and ground state.", "r²SCAN puts Cu's and Ag's filled d levels too high, so such a compound's gap is typically 0.8 to 1.5 eV too narrow, and can close."], "caution": "Some of these results are doubtful; see the notes after them.", "structure": {"cell": {"a": 4.899, "c": 17.199}, "sites": [["Ag", "6c", 0, 0, 0.1451], ["As", "6c", 0, 0, 0.3355], ["O", "18f", 0.0034, 0.3855, 0.9397]], "relaxed_in": "r²SCAN", "starting_structure": "a calculated one from the Materials Project"}, "values": {"electron_mass_mₑ": 0.29, "electron_density_of_states_mass_mₑ": 0.28, "effective_density_of_conduction_states_at_300_K_per_cm3": 3.8e+18, "conduction_bottom_at": "Γ", "distance_to_the_next_conduction_band_eV": 3.63, "hole_mass_mₑ": 1.8, "hole_masses_by_direction_mₑ": {"in the ab plane": 2.6, "along c": 1.1}, "hole_density_of_states_mass_mₑ": 7.9, "effective_density_of_valence_states_at_300_K_per_cm3": 5.6e+20, "valence_top_at": "near k = (0.2, −0.07, 0.42)", "distance_to_the_next_valence_band_eV": 0.0}, "ground_state": {"method": "r²SCAN", "program": "dft", "energy_above_hull_meV_per_atom": 0, "magnetic_order": "none"}, "notes_on_the_results": {"notes": ["The valence band comes within 0.02 eV of its top at Γ too.", "The gap of these bands, 1.02 eV, is well under HSE06's with spin–orbit coupling, 2.18, so a light band's mass is probably too light.", "The remaining notes are on the crystal's structure and ground state.", "Learned potentials relaxed some other structures of this formula and put them higher, and DFT didn't calculate them, so one may still be lower."], "on_the_method": {"known_error": "These bands' gap is far from HSE06's, which our tests don't cover, and a light band's mass can then be off by a factor of two or more."}}, "run_times": {"this_property": ["r²SCAN single point with band energies, 2 runs (10 atoms, 81 k-points): 6 s (bands at 1 k-point) and 8 s (bands at 86 k-points) on 4 vCPUs (AMD EPYC).", "r²SCAN single point with band energies, 4 runs (10 atoms, 81 k-points): from 8 s (bands at 294 k-points) to 13 s (bands at 320 k-points) on 16 vCPUs, summing to 39 s.", "BoltzTraP2, band interpolation and Boltzmann transport (10 atoms, 4 bands, 620 irreducible k-points): 10 s on 4 vCPUs (Intel Xeon).", "Together these used 12 vCPU-minutes."]}}